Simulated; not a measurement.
{"formula": "Nd2GeO5", "space_group": "P2_1/c", "property": "vacancy", "of": {"defect": "Nd vacancy", "site": ["Nd", "4e", 0.0256, 0.1268, 0.2328], "charge": 0}, "method": {"name": "r²SCAN supercell, relaxed in a fixed cell", "program": "our DFT code", "known_error": "In 25 pure metals the vacancy's energy was 0.3 eV from the measured one on average and up to 1.1 eV off, and five vacancies other than O's in compounds with a gap were 0.2 to 1.1 eV too low; no alloy or metallic compound was checked, and of magnetic compounds only two oxides, whose O vacancies were 0.3 and 0.9 eV too high."}, "notes": ["It is in a supercell of 64 atoms that repeats every 10.1 Å.", "The 4f electrons of Nd are held in the core, so a vacancy's electrons or holes can't change their number here. If they do in the real crystal, the vacancy takes less energy.", "In the compound the chemical potential of Nd is at most its element's, and wherever it is lower, the vacancy costs less by as much.", "Only the neutral defect was calculated, though in a crystal with a gap a charged one may cost less.", "An element's sites are numbered in the order in which the structure lists them.", "The remaining notes are on the crystal's structure and ground state.", "Nd is calculated as trivalent, with its 4f electrons held in the core, so their moment and levels are left out. Its PAW file is pslibrary's, regenerated with an added f projector that was set by agreement with VASP.", "The gap in r²SCAN is usually too narrow, but the 4f levels that are left out, above all Pr's and Tb's, can really lie inside a wide gap, and make the real one narrower still."], "caution": "Some of these results are doubtful; see the notes after them.", "structure": {"cell": {"a": 9.501, "b": 7.269, "c": 7.015, "beta": 106.45}, "sites": [["Nd", "4e", 0.0256, 0.1268, 0.2328], ["Nd", "4e", 0.3759, 0.1378, 0.0656], ["Ge", "4e", 0.3001, 0.5894, 0.0313], ["O", "4e", 0.1103, 0.6329, 0.9919], ["O", "4e", 0.1139, 0.1177, 0.9429], ["O", "4e", 0.2892, 0.081, 0.344], ["O", "4e", 0.3848, 0.0508, 0.7341], ["O", "4e", 0.3943, 0.7128, 0.5154]], "relaxed_in": "r²SCAN", "starting_structure": "a calculated one from the Materials Project"}, "values": {"formation_energy_with_its_atom_put_in_its_element_eV": 12.44, "the_same_with_no_atom_moved_eV": 15.28, "element_as": "double hcp Nd (space group P6_3/mmc)", "change_of_net_moment_without_4f_moments_muB": 1.0}, "ground_state": {"method": "r²SCAN", "program": "our DFT code", "energy_above_hull_meV_per_atom": 0, "magnetic_order_without_4f_moments": "none"}, "notes_on_the_results": {"notes": ["Of the sites that DFT relaxed, the cheapest is Nd1.", "Relaxing moves the nearest atoms: 7 O by between 0.79 Å inwards and 0.30 Å outwards. That counts only the distance from the site, and the whole move is up to 1.78 Å. The distances that shorten by 0.4 Å or more, to under 3.6 Å, are 1 Nd–O from 3.31 to 2.51 Å, 1 O–O from 3.04 to 1.33 Å, 1 Nd–O from 3.31 to 2.71 Å, 2 Nd–O from 3.31 to 2.85 Å, 1 Nd–O from 4.62 to 3.37 Å, 1 Nd–O from 5.00 to 3.53 Å and 2 more, which may include new bonds.", "The crystal's gap in r²SCAN is 4.64 eV, and the vacancy leaves 2.0 electrons in it, about 0.3 eV above the valence band, and 1.0 empty states in it, about 1.7 eV above the valence band. Further filled levels lie up to about 0.2 eV above the valence band.", "Many real oxides, nitrides and halides trap a hole on one or two anions beside a cation's vacancy, and a functional without exact exchange tends to spread it. So such a vacancy's empty levels may lie much deeper in the gap, and nothing here shows that it is a shallow acceptor.", "A learned potential (PET-OMat) gave DFT its first guesses. It also pushed the atoms around this vacancy to look for other minima, and the lowest that it reached in that way led DFT to the form that counts. Such a search can miss a still lower one. 16 further starting structures for DFT had a new bond between two of the vacancy's anions, or one anion moved into the empty site. Those gave no clearly lower form. Also relaxed: Nd1 from a starting structure with an anion in the empty site, 0.56 eV higher (its largest move is O's 1.40 Å, its shortest new contact is O–O at 1.33 Å and its highest filled level lies about 0.4 eV above the valence band); Nd1 from a starting structure with bonded anions, 0.81 eV higher (its largest move is O's 1.57 Å and its shortest new contact is O–O at 1.33 Å); Nd2 from a pushed guess, 0.99 eV higher (its largest move is O's 1.13 Å and its shortest new contact is O–O at 1.32 Å); Nd1 from a starting structure with an anion in the empty site, 1.03 eV higher; Nd1 from the undistorted crystal, 1.07 eV higher; Nd1 from a starting structure with bonded anions, 1.10 eV higher; Nd2 from a starting structure with an anion in the empty site, 1.52 eV higher; Nd1 from a starting structure with an anion in the empty site, 1.57 eV higher; Nd2 from a starting structure with bonded anions, 1.76 eV higher; Nd2 from a starting structure with bonded anions, 1.84 eV higher; Nd2 from a starting structure with an anion in the empty site, 1.91 eV higher; Nd2 from the undistorted crystal, 1.99 eV higher; and 7 more.", "The remaining notes are on the crystal's structure and ground state.", "Learned potentials relaxed some other structures of this formula and put them higher, and DFT didn't calculate them, so one may still be lower."]}, "run_times": {"this_property": ["The learned potential PET-OMat, relaxations of a supercell with a vacancy (63 atoms, 2 defect positions): 2.5 min on 16 vCPUs (AMD EPYC).", "Our DFT code, r²SCAN relaxation in a fixed cell, 41 runs (9 k-points): from 35 s (63 atoms, spin-polarised, 7 steps) to 2.5 min (63 atoms, spin-polarised, 15 steps) on 16 vCPUs, summing to 56 min.", "Our DFT code, r²SCAN single point, 46 runs: from 10 s (32 atoms, 36 k-points) to 56 s (63 atoms, 9 k-points, spin-polarised) on 16 vCPUs, summing to 31 min.", "Our DFT code, r²SCAN single point (32 atoms, 18 k-points): 16 s on 4 vCPUs (Intel Xeon).", "Together these used 24 vCPU-hours.", "Its runs, timed or not, include those on the perfect crystal, but not any shared ones behind its element's energy."]}}